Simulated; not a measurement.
{"formula": "Fe3Ni12Al", "space_group": "P4/mmm", "property": "magnetocrystalline anisotropy and orbital moments", "method": {"name": "r²SCAN with spin–orbit coupling, in the projected form, by second variation, summed by tetrahedra", "program": "dft", "known_error": "On 20 ferromagnetic metals in our tests, given their measured structures and orders, it had the measured easy direction for 16 and the anisotropy constant within a factor of two for 10, but another order can reverse its sign. r²SCAN has no unique form for spins that can tilt. On 60 random magnets with small cells, in the DFT code but with smearing, older PAW data and coarser k-meshes, the spin–orbit part in its multicollinear form, which we trust less, differed from the projected form's by a median of 21%, and had the other sign for 6. In the projected form, second variation came within 10% of self-consistent runs for 56 of the 58 of those that had both."}, "notes": ["The anisotropy is for 0 K, and includes the dipolar energy. We haven't tested the orbital moments against measurements.", "An element's sites are numbered as they come in the structure.", "The remaining notes are on the crystal's structure and ground state.", "r²SCAN can give a metal moments that are too large, or that the real one lacks, and can choose the wrong order."], "caution": "Some of these results are doubtful; see the notes after them.", "values": {"anisotropy_constant_MJ_per_m3": -0.1, "anisotropy_energy_meV_per_magnetic_atom": -0.0079, "easy_plane_at_right_angles_to": "c", "direction_is_clear_of_the_k_point_error": true, "field_that_turns_it_out_of_the_plane_T": 0.22, "spin_magnetisation_T": 1.14, "orbital_moments_μB": {"spins along c": {"Fe1": 0.051, "Fe2": 0.051, "Ni1": 0.044, "Ni2": 0.018, "Ni3": 0.043, "Ni4": 0.044, "Ni5": 0.034}, "spins along a": {"Fe1": 0.052, "Fe2": 0.049, "Ni1": 0.044, "Ni2": 0.026, "Ni3": 0.042, "Ni4": 0.045, "Ni5": 0.033}}}, "structure": {"cell": {"a": 3.518, "c": 14.064}, "sites": [["Fe", "1a", 0, 0, 0], ["Fe", "2g", 0, 0, 0.2502], ["Ni", "1c", 0.5, 0.5, 0], ["Ni", "1d", 0.5, 0.5, 0.5], ["Ni", "2h", 0.5, 0.5, 0.2492], ["Ni", "4i", 0, 0.5, 0.1247], ["Ni", "4i", 0, 0.5, 0.373], ["Al", "1b", 0, 0, 0.5]], "relaxed_in": "r²SCAN", "starting_structure": "a calculated one from the Alexandria database"}, "ground_state": {"method": "r²SCAN", "program": "dft", "energy_above_hull_meV_per_atom": 0, "magnetic_order": "ferromagnetic"}, "notes_on_the_results": {"notes": ["Spin–orbit coupling is added to the collinear state by second variation. In r²SCAN the spin moments within atomic spheres are Fe1 3.20, Fe2 3.20, Ni1 0.81, Ni2 0.47, Ni3 0.78, Ni4 0.83, Ni5 0.63, Al −0.04 μB. The magnetic atoms are taken to be those of Fe1, Fe2, Ni1, Ni3, Ni4 and Ni5.", "The spins lie in the plane at right angles to c. Along c they cost 0.0079 meV per magnetic atom more, so K = −0.102 MJ/m³, to within about 0.020 from the k-points and how they are summed.", "In meV per magnetic atom, the energy along a less that along c is made of −0.0014 from spin–orbit coupling in second variation with smearing, +0.0002 from removing the smearing and −0.0067 from the dipolar fields between the atoms (without a sample's shape). Half the change in each element's spin–orbit energy is Fe +0.0054, Ni −0.0066, Al +0.0000. That splits what two elements cause together equally between them, and would add up to the first part if second order were exact.", "Orbital moments are means over a site's atoms, projected on orthogonalised (Löwdin) atomic orbitals, in second variation, and positive where parallel to the atom's spin.", "As a magnet it has no easy axis, and so no magnetic hardness.", "The elements' parts nearly cancel, so second variation may be far off a self-consistent result.", "The dipolar part is summed over the spin density of the run without spin–orbit coupling. It leaves out each atom's field on itself, taking an atom to be all the points that lie nearest to it.", "In its projected form, r²SCAN sees the spin density only along the direction that is being tested, so a tilt of the spins away from that direction has no exchange field.", "The finest k-mesh has 2,904 points. The directions' energies are summed on it by tetrahedra, which have no smearing but converge more slowly with the k-mesh. The density, the spin and orbital moments and the elements' shares have a Gaussian smearing of 0.1 eV. The PAW data and the cutoff, of 561 eV, are the defaults of the DFT code."]}, "run_times": {"this_property": ["r²SCAN single point (16 atoms, 363 k-points, spin-polarised): 26 s on 8 vCPUs (Intel Xeon).", "NumPy and SciPy, dipolar sum over the spin density: 6 s on 8 vCPUs (Intel Xeon).", "r²SCAN single point with force-theorem magnetic anisotropy, continued from the converged state (16 atoms, 363 k-points, 2,904-point k-mesh for the non-self-consistent bands, spin-polarised): 5.8 min on 8 vCPUs (Intel Xeon).", "Together these used 51 vCPU-minutes."]}}